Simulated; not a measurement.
{"formula": "Sr3YbIrO6", "space_group": "R-3c", "property": "relaxed structure and formation energy", "method": {"name": "r²SCAN", "program": "our DFT code", "known_error": "On oxides and halides in our tests, it missed measured formation enthalpies by 0.07 eV per atom and volumes by 1% on average. Its competing phases and elements may have used any of our builds. Put on one zero, their energies agreed within 0.13 meV per atom in nine of ten, but about one magnetic run in fifty ended in another state."}, "notes": ["A learned potential took the relaxation's first steps, and DFT finished it. No distortion of lower symmetry was looked for, except any that an order of spins or orbitals brings, so the crystal may be unstable against one.", "The values with spin–orbit coupling rest on a further run, with no atom moved and the spins started along c. All the others leave it out. In our tests on six compounds, our DFT code and VASP differed by 0.01 eV per atom on average in the coupling's effect on the formation energy.", "The hull is built from a list of measured and predicted phases of these elements, in the same method. Most of those were relaxed by a learned potential and then loosely by DFT, which in a few left the potential's cell as it was.", "In our tests the cohesive energies of 22 transition metals missed by 0.4 eV per atom on average, and a compound carries its elements' errors in proportion.", "The formation energy is relative to fcc Sr (ferromagnetic in r²SCAN, unlike the real metal; the moments lower that metal by about 8 meV per Sr atom), fcc Yb, fcc Ir and O₂ molecules.", "Our list of phases has no other structure of this formula, so none was compared.", "r²SCAN binds trivalent Yb too weakly, by about 0.6 eV for each Yb atom beyond its usual error, and divalent YbCl₂ by 0.4, in our tests against measurement. It also puts Yb's filled 4f levels too high, which narrows the gap of a compound of divalent Yb or closes it.", "Beside the open 4f shell of trivalent Ce, Eu or Yb, the gap in r²SCAN usually opens at the 4f levels, and was 4 to 8 times too narrow in our tests on five oxides.", "r²SCAN can choose the wrong magnetic order, or give one to a crystal that really has none."], "caution": "Some of these results are doubtful; see the notes after them.", "structure": {"cell": {"a": 9.756, "c": 11.337}, "sites": [["Sr", "18e", 0.3684, 0, 0.25], ["Yb", "6a", 0, 0, 0.25], ["Ir", "6b", 0, 0, 0], ["O", "36f", 0.0225, 0.1784, 0.3867]], "relaxed_in": "r²SCAN", "before_relaxation": {"source": "a guess, made by putting other elements into another crystal's structure, and relaxing or resizing it with learned potentials", "space_group": "R-3c", "cell": {"a": 9.811, "c": 11.418}, "sites": [["Sr", "18e", 0.3683, 0, 0.25], ["Yb", "6a", 0, 0, 0.25], ["Ir", "6b", 0, 0, 0], ["O", "36f", 0.0222, 0.1783, 0.3866]]}}, "values": {"formation_energy_eV_per_atom": -2.687, "energy_above_hull_meV_per_atom": 0, "cohesive_energy_eV_per_atom": 5.56, "band_gap_eV": 0.41, "gap_is_direct": false, "least_direct_gap_eV": 0.43, "density_g_per_cm3": 7.72, "volume_Å3_per_atom": 14.16, "magnetic_order": "antiferromagnetic", "kind_of_order_is_decided_in_this_method": false, "net_moment_μB_per_formula_unit": 0.0, "formation_energy_with_spin_orbit_eV_per_atom": -2.701, "band_gap_with_spin_orbit_eV": 0.35, "dimensions_of_bonding": 3, "is_polar": false, "nearest_neighbours_Å": {"Ir–O": 2.08, "Yb–O": 2.26, "Sr–O": 2.51}, "neighbours": {"Sr": "8 O at 2.51 to 2.74 Å", "Yb": "6 O at 2.26 Å [YbO₆ trigonal prism]", "Ir": "6 O at 2.08 Å [IrO₆ octahedron, angles 86 to 94°]", "O": "1 Ir at 2.08 Å, 1 Yb at 2.26 Å and 4 Sr at 2.51 to 2.74 Å"}, "shortest_distances_of_other_pairs_Å": {"Yb–Ir": 2.83, "Sr–Ir": 3.24, "Sr–Yb": 3.59, "Sr–Sr": 3.63}, "lowest_mixture_of_other_formulas": [{"formula": "Sr7YbIr2O12", "space_group": "R32", "share_of_atoms": 0.727, "formation_energy_eV_per_atom": -2.586, "structure_is_by_analogy": true}, {"formula": "SrYb2O4", "space_group": "Pnma", "share_of_atoms": 0.174, "formation_energy_eV_per_atom": -3.348, "structure_is_from": "the Materials Project"}, {"formula": "Sr2YbIrO6", "space_group": "P2_1/c", "share_of_atoms": 0.083, "formation_energy_eV_per_atom": -2.522, "structure_is_by_analogy": true}, {"formula": "Ir", "share_of_atoms": 0.017}], "energy_above_that_mixture_meV_per_atom": -17}, "notes_on_the_results": {"notes": ["Through its 8 O, Sr shares faces with 4 Sr and 2 Ir, edges with 4 Sr and 3 Yb, and corners with 4 Sr, 2 Yb and 2 Ir. Through its 6 O, Yb shares faces with 2 Ir, edges with 9 Sr, and corners with 6 Sr. Through its 6 O, Ir shares faces with 6 Sr and 2 Yb, and corners with 6 Sr.", "The relaxed crystal is itself among the listed phases, one built by analogy with a form of Sr₃CaIrO₆.", "The magnetic order is undecided, since the states that were compared may fill their orbitals differently.", "The band gap is indirect, from the zone-boundary point k = (0.5, 0.5, 0) to the zone-boundary point k = (0, 1, 0.5). The least direct gap lies at a point near k = (0, 0.63, 0.6). Here k is in the reciprocal axes of the conventional cell.", "Spin–orbit coupling changes the gap by at most a third, and on average narrows the direct gaps by under a third of the least one, so the bands are taken not to be inverted by it."]}, "run_times": {"relaxation_and_ground_state": ["The learned potential PET-MAD, first guess at the structure, which DFT may not use (22 atoms): 9 s on 4 vCPUs (AMD EPYC).", "Our DFT code, r²SCAN single point, 5 runs (22 atoms): from 14 s (54 k-points, light settings) to 30 s (54 k-points, spin-polarised, light settings) on 4 vCPUs (Intel Xeon), summing to 1.8 min.", "Our DFT code, r²SCAN single point, 6 runs (spin-polarised): from 20 s (44 atoms, 3×3×3 k-mesh, light settings) to 70 s (44 atoms, 32 k-points, light settings) on 16 vCPUs (Intel Xeon), summing to 4.1 min.", "Our DFT code, r²SCAN relaxation (22 atoms, 128 k-points, spin-polarised, 6 steps): 30 s on 16 vCPUs (Intel Xeon).", "Our DFT code, r²SCAN single point with band energies, 4 runs (22 atoms, spin-polarised): from 20 s (54 k-points, bands at 11 k-points) to 78 s (128 k-points, bands at 69 k-points) on 16 vCPUs (Intel Xeon), summing to 3.5 min.", "Our DFT code, r²SCAN+SOC single point with band energies, 2 runs (22 atoms, 54 k-points): 61 s (bands at 11 k-points) and 64 s (with a search for the band edges over many further k-points) on 16 vCPUs (Intel Xeon).", "Together these used 2.9 vCPU-hours."]}}